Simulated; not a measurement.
{"formula": "NaAcI4", "space_group": "C2/m", "property": "spin–orbit splittings at the band edges", "method": {"name": "r²SCAN with spin–orbit coupling", "program": "dft", "known_error": "In our tests on 11 semiconductors with no atom heavier than tellurium, r²SCAN's split-off energies were typically 5% under the measured ones (in Carrier and Wei, arXiv:cond-mat/0403409), while its gaps are usually too narrow, and its spin splittings have had only one test against measurement (Sakano et al., arXiv:1205.3005)."}, "notes": ["The bands, and so the gap, were made self-consistent with spin–orbit coupling, with no atom moved.", "The crystal has an inversion, which with time reversal keeps every level twofold, so no band's spins are split.", "Coordinates of k are in the reciprocal axes of the conventional cell.", "The remaining notes are on the crystal's structure and ground state.", "The gap of a halide in r²SCAN+rVV10 is typically 25 to 35% too narrow, by our tests.", "With spin–orbit coupling a gap in r²SCAN+rVV10 is usually too narrow, so it needn't be nearer the real one than the gap without."], "caution": "Some of these results are doubtful; see the notes after them.", "structure": {"cell": {"a": 16.024, "b": 4.767, "c": 7.932, "beta": 118.96}, "sites": [["Na", "2a", 0, 0, 0], ["Ac", "2d", 0, 0.5, 0.5], ["I", "4i", 0.1337, 0, 0.4665], ["I", "4i", 0.3753, 0, 0.0383]], "relaxed_in": "r²SCAN+rVV10", "starting_structure": "a calculated one from the Alexandria database"}, "values": {"r²SCAN_gap_without_the_coupling_eV": 2.96, "r²SCAN_gap_with_the_coupling_eV": 2.77, "valence_top_at": "Γ", "conduction_bottom_at": "zone-boundary point k = (1, 0, 0)", "valence_spin_splitting_meV": 0, "valence_spin_splitting_coefficient_α_eV_Å": 0, "conduction_spin_splitting_meV": 0, "conduction_spin_splitting_coefficient_α_eV_Å": 0}, "ground_state": {"method": "r²SCAN+rVV10", "program": "dft", "energy_above_hull_meV_per_atom": 89, "magnetic_order": "none"}, "notes_on_the_results": {"notes": ["Without the coupling, the valence edge at Γ has three levels within 378 meV. With it, the second pair of levels there lies 270 meV lower than the first, and the third 646 meV lower. The closest fit to one threefold level has a split-off energy of 438 meV. That doesn't count as a value, since levels so far apart may be unrelated, and fit by chance.", "Without the coupling, the conduction edge isn't a threefold level that lies clear of the other bands, so it gets no split-off energy."]}, "run_times": {"this_property": ["r²SCAN single point, 2 runs (6 atoms): 14 s (45 k-points) and 27 s (144 k-points) on 4 vCPUs (Intel Xeon).", "r²SCAN single point with band energies, 2 runs (6 atoms, 45 k-points): 20 s (bands at 15 k-points) and 47 s (bands at 60 k-points) on 4 vCPUs (Intel Xeon).", "r²SCAN+SOC single point with band energies (6 atoms, 45 k-points, with a search for the band edges over many further k-points): 2.7 min on 16 vCPUs (Intel Xeon).", "Together these used 50 vCPU-minutes."]}}